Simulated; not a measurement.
{"formula": "Ba2RuOF6", "space_group": "Cc", "property": "relaxed structure and formation energy", "method": {"name": "r²SCAN", "program": "dft", "known_error": "On oxides and halides in our tests, it missed measured formation enthalpies by 0.07 eV per atom and volumes by 1% on average. Its competing phases and elements may have used any of our builds. Put on one zero, their energies agreed within 0.13 meV per atom in nine of ten, but about one magnetic run in fifty ended in another state."}, "notes": ["A learned potential took the relaxation's first steps, and DFT finished it. No distortion of lower symmetry was looked for, except any that an order of spins or orbitals brings, so the crystal may be unstable against one.", "The hull is built from a list of measured and predicted phases of these elements, in the same method. Most of those were relaxed by a learned potential and then loosely by DFT, which in a few left the potential's cell as it was.", "In our tests the cohesive energies of 22 transition metals missed by 0.4 eV per atom on average, and a compound carries its elements' errors in proportion.", "A label such as Ba1 counts that element's sites, in the structure's order.", "The formation energy is relative to bcc Ba, hcp Ru, O₂ molecules and F₂ molecules.", "Our list of phases has no other structure of this formula, so none was compared."], "caution": "Some of these results are doubtful; see the notes after them.", "values": {"formation_energy_eV_per_atom": -3.222, "energy_above_hull_meV_per_atom": 6, "cohesive_energy_eV_per_atom": 5.07, "band_gap_eV": 0.18, "gap_is_direct": true, "least_direct_gap_eV": 0.18, "density_g_per_cm3": 5.41, "volume_Å3_per_atom": 15.51, "magnetic_order": "none", "dimensions_of_bonding": 3, "is_polar": true, "nearest_neighbours_Å": {"Ru–O": 1.82, "Ru–F": 1.98, "Ba–F": 2.61}, "neighbours": {"Ba1": "10 F at 2.66 to 2.95 Å", "Ba2": "9 F at 2.61 to 2.97 Å and 1 O at 3.14 Å [1 more O at 3.38 Å]", "Ru": "2 O at 1.82 Å and 4 F at 1.98 to 2.02 Å [RuO₂F₄ octahedron, angles 87 to 94°]", "O": "2 Ru at 1.82 Å (157° apart) and 1 Ba at 3.14 Å", "F1 and F5": "4 Ba at 2.61 to 2.81 Å", "F2, F3 and F4": "1 Ru at 1.99 to 2.02 Å and 3 Ba at 2.71 to 2.97 Å", "F6": "1 Ru at 1.98 Å and 2 Ba at 2.77 and 2.79 Å"}, "shortest_distances_of_other_pairs_Å": {"Ru–Ru": 3.57, "Ba–Ru": 3.71, "Ba–Ba": 3.9}, "lowest_mixture_of_other_formulas": [{"formula": "BaF2", "space_group": "Fm-3m", "share_of_atoms": 0.45, "formation_energy_eV_per_atom": -4.183, "structure_is_from": "the Materials Project"}, {"formula": "BaRuF6", "space_group": "R-3", "share_of_atoms": 0.4, "formation_energy_eV_per_atom": -2.916, "structure_is_from": "our own calculations"}, {"formula": "RuO2", "space_group": "P4_2/mnm", "share_of_atoms": 0.15, "formation_energy_eV_per_atom": -1.193, "structure_is_from": "the Materials Project"}], "energy_above_that_mixture_meV_per_atom": 6}, "structure": {"cell": {"a": 11.495, "b": 9.312, "c": 7.135, "beta": 125.66}, "sites": [["Ba", "4a", 0, 0.1204, 0], ["Ba", "4a", 0.2012, 0.3312, 0.6565], ["Ru", "4a", 0.3725, 0.0027, 0.5367], ["O", "4a", 0.3669, 0.0388, 0.7821], ["F", "4a", -0.0027, 0.1537, 0.3674], ["F", "4a", 0.0634, 0.4072, 0.1817], ["F", "4a", 0.1783, 0.09, 0.8711], ["F", "4a", 0.2769, 0.1924, 0.3923], ["F", "4a", 0.3175, 0.4612, 0.0513], ["F", "4a", 0.4708, 0.1799, 0.1883]], "relaxed_in": "r²SCAN", "before_relaxation": {"source": "a guess, made by putting other elements into another crystal's structure, and relaxing or resizing it with learned potentials", "space_group": "Cc", "cell": {"a": 11.522, "b": 9.364, "c": 7.143, "beta": 125.77}, "sites": [["Ba", "4a", 0, 0.1207, 0], ["Ba", "4a", 0.2024, 0.3311, 0.6595], ["Ru", "4a", 0.3724, 0.0022, 0.5365], ["O", "4a", 0.3715, 0.0318, 0.7861], ["F", "4a", 0.0011, 0.1521, 0.3689], ["F", "4a", 0.0643, 0.4076, 0.1874], ["F", "4a", 0.1783, 0.09, 0.8704], ["F", "4a", 0.2781, 0.1926, 0.3961], ["F", "4a", 0.3179, 0.4624, 0.0531], ["F", "4a", 0.4695, 0.1827, 0.1791]]}}, "notes_on_the_results": {"notes": ["With a gap as narrow as this crystal's, r²SCAN can put the wrong valley lowest, as it does in Ge.", "Through its 10 F, Ba1 shares faces with 5 Ba, edges with 2 Ba and 2 Ru, and corners with 4 Ba and 2 Ru. Through its 1 O and 9 F, Ba2 shares faces with 3 Ba, edges with 4 Ba and 3 Ru, and corners with 4 Ba and 1 Ru. Through its 2 O and 4 F, Ru shares edges with 5 Ba, and corners with 3 Ba and 2 Ru (Ru–O–Ru 157°).", "The relaxed crystal is itself among the listed phases, one built by analogy with a form of Ba₂TiOF₆.", "No moments survive from a start with parallel spins. The first, coarse run had moments, which died in the relaxation.", "The band gap is direct, at a point near k = (0.38, 0.06, −0.51). The conduction bands are as low at the zone-boundary point k = (0.5, 0.5, −0.5), to within 0.01 eV. Here k is in the reciprocal axes of the conventional cell.", "In r²SCAN, a gap as narrow as this crystal's is often half the real one, or less."]}, "run_times": {"relaxation_and_ground_state": ["The learned potential PET-MAD, first guess at the structure, which DFT may not use (20 atoms): 13 s on 4 vCPUs (Intel Xeon).", "r²SCAN single point (20 atoms, 32 k-points, spin-polarised): 36 s on 4 vCPUs (AMD EPYC).", "r²SCAN single point, 2 runs (20 atoms): 13 s (144 k-points) and 22 s (120 k-points) on 16 vCPUs (AMD EPYC).", "r²SCAN relaxation, 3 runs (20 atoms, 120 k-points): from 22 s (5 steps) to 1.9 min (spin-polarised, 7 steps) on 16 vCPUs (AMD EPYC), summing to 3.7 min.", "r²SCAN single point with band energies, 6 runs (20 atoms, 80 k-points): from 16 s (bands at 30 k-points) to 27 s (bands at 111 k-points) on 16 vCPUs (AMD EPYC), summing to 1.9 min.", "Together these used 1.7 vCPU-hours."]}}